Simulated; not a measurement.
{"series": "Ions by the loss of C2H4 from Ni(C2H4)(CO)ₙ, in the gas", "what_changes": "the number of CO ligands, n", "about": "These values are gathered from the members' own records, and the series may have further members that aren't given here. A pair of members is compared in the methods that have both. The methods disagree on it if two put it in opposite orders, each by more than any stated margin, and it's otherwise too close to tell if one is within that margin. Signs are counted likewise. A percentage is null where the mean size is within the margin. Agreement between methods doesn't show that they're right.", "quantities": [{"quantity": "the threshold at 0 K of dissociative ionisation, in eV", "methods_and_checks": ["A threshold is the least energy that an electron has to bring for the parts at rest, with no barrier or resonance calculated, and a negative one means that the step gives out energy. Single points in PySCF, in a triple-zeta basis with diffuse functions (quadruple zeta for CCSD(T)), on ωB97X-D3(BJ) structures, with a shared spin–orbit shift and, unless the value is vertical, zero-point energy. A member may never have been made. Each ion has the lowest form that any start reached. Other isomers weren't searched for, and may lie lower. The check that follows covers only the members that are marked as within it. On 16 measured thresholds of dissociative ionisation (of halomethanes, three hydrides and three carbonyls), ωB97M-V is off by a mean of 0.25 eV (2.1%), which passes the limit of 3% that was set beforehand, as do its trends."], "members": [{"member": "e⁻ + Ni(C2H4) → Ni⁺ + C2H4 + 2 e⁻", "note": "ωB97M-V is 0.66 eV from CCSD(T) for this value, so the main value is unsure. CCSD(T) is unsure, since its triples move it by 0.99 eV for this value.", "ωB97M-V": 8.56, "PBE0-D3(BJ)": 8.86, "r²SCAN-D4": 9.83, "B2GP-PLYP-D3(BJ)": 9.63, "CCSD(T)": 9.22}, {"member": "e⁻ + Ni(C2H4)(CO) → Ni(CO)⁺ + C2H4 + 2 e⁻", "note": "ωB97M-V is 0.81 eV from CCSD(T) for this value, so the main value is unsure. CCSD(T) is unsure, since its triples move it by 1.32 eV for this value.", "ωB97M-V": 8.68, "PBE0-D3(BJ)": 9.05, "r²SCAN-D4": 10.05, "B2GP-PLYP-D3(BJ)": 10.46, "CCSD(T)": 9.5}, {"member": "e⁻ + Ni(C2H4)(CO)2 → Ni(CO)2⁺ + C2H4 + 2 e⁻", "note": "ωB97M-V is 0.78 eV from CCSD(T) for this value, so the main value is unsure. CCSD(T) is unsure, since its triples move it by 1.34 eV for this value.", "ωB97M-V": 8.58, "PBE0-D3(BJ)": 8.96, "r²SCAN-D4": 9.95, "B2GP-PLYP-D3(BJ)": 10.55, "CCSD(T)": 9.36}, {"member": "e⁻ + Ni(C2H4)(CO)3 → Ni(CO)3⁺ + C2H4 + 2 e⁻", "note": "ωB97M-V lies 0.35 eV outside the other functionals' range for this value, so the main value is unsure. In smaller compounds of transition metals where it did so, CCSD(T) usually lay towards the others. The double hybrid lies 1.14 eV outside the other functionals' range for this value. Either side may be wrong, as where one determinant describes a species badly.", "ωB97M-V": 8.2, "PBE0-D3(BJ)": 8.55, "r²SCAN-D4": 9.54, "B2GP-PLYP-D3(BJ)": 10.67}], "agreement": {"margin": 0.05, "all methods": {"on_each_member's_sign": {"agree": 4, "disagree": 0}, "on_each_pair's_order": {"agree": 1, "disagree": 4, "too_close_to_tell": 1}}, "PBE0-D3(BJ) against ωB97M-V": {"on_each_member's_sign": {"agree": 4, "disagree": 0}, "on_each_pair's_order": {"agree": 5, "disagree": 0, "too_close_to_tell": 1}, "mean_difference": 0.35, "mean_absolute_difference_as_percent_of_the_mean_size": 4.1, "mean_absolute_difference_in_changes_between_members_as_percent_of_their_mean_size": 17.8}, "r²SCAN-D4 against ωB97M-V": {"on_each_member's_sign": {"agree": 4, "disagree": 0}, "on_each_pair's_order": {"agree": 5, "disagree": 0, "too_close_to_tell": 1}, "mean_difference": 1.34, "mean_absolute_difference_as_percent_of_the_mean_size": 15.7, "mean_absolute_difference_in_changes_between_members_as_percent_of_their_mean_size": 22.6}, "B2GP-PLYP-D3(BJ) against ωB97M-V": {"on_each_member's_sign": {"agree": 4, "disagree": 0}, "on_each_pair's_order": {"agree": 1, "disagree": 4, "too_close_to_tell": 1}, "mean_difference": 1.82, "mean_absolute_difference_as_percent_of_the_mean_size": 21.4, "mean_absolute_difference_in_changes_between_members_as_percent_of_their_mean_size": 300.7}, "CCSD(T) against ωB97M-V": {"on_each_member's_sign": {"agree": 3, "disagree": 0}, "on_each_pair's_order": {"agree": 2, "disagree": 0, "too_close_to_tell": 1}, "mean_difference": 0.753, "mean_absolute_difference_as_percent_of_the_mean_size": 8.8, "mean_absolute_difference_in_changes_between_members_as_percent_of_their_mean_size": 133.3}}}, {"quantity": "the threshold at 0 K of dissociative attachment, with the electron on what remains, in eV", "methods_and_checks": ["A threshold is the least energy that an electron has to bring for the parts at rest, with no barrier or resonance calculated, and a negative one means that the step gives out energy. Single points in PySCF, in a triple-zeta basis with diffuse functions (quadruple zeta for CCSD(T)), on ωB97X-D3(BJ) structures, with a shared spin–orbit shift and, unless the value is vertical, zero-point energy. A member may never have been made. Each ion has the lowest form that any start reached. Other isomers weren't searched for, and may lie lower. Thresholds of attachment aren't checked against measurements."], "members": [{"member": "e⁻ + Ni(C2H4) → Ni⁻ + C2H4", "note": "ωB97M-V is 0.45 eV from CCSD(T) for this value, so the main value is unsure.", "ωB97M-V": 0.0, "PBE0-D3(BJ)": 0.03, "r²SCAN-D4": 0.57, "B2GP-PLYP-D3(BJ)": 0.98, "CCSD(T)": 0.45}, {"member": "e⁻ + Ni(C2H4)(CO) → Ni(CO)⁻ + C2H4", "ωB97M-V": 1.2, "PBE0-D3(BJ)": 1.11, "r²SCAN-D4": 1.15, "B2GP-PLYP-D3(BJ)": 1.1, "CCSD(T)": 1.0}, {"member": "e⁻ + Ni(C2H4)(CO)2 → Ni(CO)2⁻ + C2H4", "note": "The double hybrid lies 1.96 eV outside the other functionals' range for this value. Either side may be wrong, as where one determinant describes a species badly. In the reference determinant of CCSD(T), Ni(CO)2⁻ is a mixture of spins (⟨S²⟩ is 1.10, against 0.75 for a pure doublet), which makes CCSD(T) and B2GP-PLYP-D3(BJ) less sure.", "ωB97M-V": 0.9, "PBE0-D3(BJ)": 0.79, "r²SCAN-D4": 0.87, "B2GP-PLYP-D3(BJ)": 2.86, "CCSD(T)": 1.11}, {"member": "e⁻ + Ni(C2H4)(CO)3 → Ni(CO)3⁻ + C2H4", "note": "In the reference determinant of B2GP-PLYP-D3(BJ), Ni(CO)3⁻ is a mixture of spins (⟨S²⟩ is 0.99, against 0.75 for a pure doublet), which makes B2GP-PLYP-D3(BJ) less sure.", "ωB97M-V": -0.26, "PBE0-D3(BJ)": -0.51, "r²SCAN-D4": -0.59, "B2GP-PLYP-D3(BJ)": 0.22}], "agreement": {"margin": 0.05, "all methods": {"on_each_member's_sign": {"agree": 2, "disagree": 1, "too_close_to_tell": 1}, "on_each_pair's_order": {"agree": 5, "disagree": 1}}, "PBE0-D3(BJ) against ωB97M-V": {"on_each_member's_sign": {"agree": 3, "disagree": 0, "too_close_to_tell": 1}, "on_each_pair's_order": {"agree": 6, "disagree": 0}, "mean_difference": -0.105, "mean_absolute_difference_as_percent_of_the_mean_size": 20.3, "mean_absolute_difference_in_changes_between_members_as_percent_of_their_mean_size": 16.3}, "r²SCAN-D4 against ωB97M-V": {"on_each_member's_sign": {"agree": 3, "disagree": 0, "too_close_to_tell": 1}, "on_each_pair's_order": {"agree": 6, "disagree": 0}, "mean_difference": 0.04, "mean_absolute_difference_as_percent_of_the_mean_size": 41.5, "mean_absolute_difference_in_changes_between_members_as_percent_of_their_mean_size": 51.5}, "B2GP-PLYP-D3(BJ) against ωB97M-V": {"on_each_member's_sign": {"agree": 2, "disagree": 1, "too_close_to_tell": 1}, "on_each_pair's_order": {"agree": 5, "disagree": 1}, "mean_difference": 0.83, "mean_absolute_difference_as_percent_of_the_mean_size": 149.2, "mean_absolute_difference_in_changes_between_members_as_percent_of_their_mean_size": 126.5}, "CCSD(T) against ωB97M-V": {"on_each_member's_sign": {"agree": 2, "disagree": 0, "too_close_to_tell": 1}, "on_each_pair's_order": {"agree": 2, "disagree": 1}, "mean_difference": 0.153, "mean_absolute_difference_as_percent_of_the_mean_size": 41.0, "mean_absolute_difference_in_changes_between_members_as_percent_of_their_mean_size": 54.2}}}]}